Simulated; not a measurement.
{"formula": "ScPuBr5", "space_group": "P2_1/m", "property": "orbital make-up of the electronic states", "method": {"name": "r²SCAN+rVV10, with Löwdin's projections of the states", "program": "our DFT code", "known_error": "In our tests on 61 crystals, our DFT code and VASP agreed within 0.05 eV on a centre and 1 point on a share nine times in ten, but another choice of orbitals often changes a share by 10 to 60% of itself, and typically moves a centre by 0.1 eV, or by 0.3 for an early metal's d and 0.7 for a metal's p."}, "notes": ["Our DFT code projects the states on free atoms' orbitals, made orthogonal by Löwdin's method, and our own script averages over energy, so counts and shares are approximate.", "A shell's centre is the mean energy of the middle 80% of its filled states, over all its element's atoms, and its marks are the means around their 10% and 90% points. Its count includes its share of the bonds, so a formally empty shell has one too.", "In reality the 5f states of Pu are much changed by spin–orbit coupling and by correlation, which are left out, so their figures are only a rough guide.", "The shares of the highest filled and the lowest empty state are means over any states that are degenerate with them. Those within 0.3 eV can differ, since a flatter band nearby can outweigh that state.", "The rest of the states lies in shells that aren't named, such as most elements' outer s, or in no orbital, as between the atoms. Most metals' empty p shells aren't projected on, so their neighbours' counts and shares take in part of that weight.", "The d shells of Sc and Pu are wide enough to take in part of the neighbours' states, so their weight in the filled states can be too high.", "These states are calculated without spin–orbit coupling, which would split Br 4p.", "The remaining notes are on the crystal's structure and ground state.", "A partly filled 5f shell has several states in r²SCAN, and a calculation can end in one that is up to 0.1 eV per atom above the lowest, with another gap and another ranking of the magnetic orders.", "r²SCAN puts the filled 5f levels of plutonium too high and the empty ones too low, so the real gap may be much wider than r²SCAN's, as it was by 1.5 to 2 eV in our tests of three dioxides.", "The ground state's two gaps alone don't show whether spin–orbit coupling has inverted the bands.", "r²SCAN+rVV10 can choose the wrong magnetic order, or give one to a crystal that really has none."], "caution": "The crystal's structure or ground state is in some doubt; see the notes after the results.", "structure": {"cell": {"a": 7.658, "b": 3.944, "c": 13.074, "beta": 89.15}, "sites": [["Sc", "2e", 0.0789, 0.25, 0.1499], ["Pu", "2e", 0.5637, 0.25, 0.6602], ["Br", "2e", 0.1464, 0.25, 0.7895], ["Br", "2e", 0.1411, 0.25, 0.3582], ["Br", "2e", 0.4436, 0.25, 0.1674], ["Br", "2e", 0.6759, 0.25, 0.4332], ["Br", "2e", 0.8161, 0.25, 0.9845]], "relaxed_in": "r²SCAN+rVV10", "starting_structure": "a calculated one from the Alexandria database"}, "values": {"filled_shells": {"Sc 3d": {"electrons_per_atom": 1.6, "centre_eV": null, "lower_mark_eV": null, "upper_mark_eV": -0.2}, "Pu 6d": {"electrons_per_atom": 1.7, "centre_eV": null, "lower_mark_eV": null, "upper_mark_eV": -2.3}, "Pu 5f": {"electrons_per_atom": 5.6, "centre_eV": -0.7, "lower_mark_eV": -1.7, "upper_mark_eV": -0.2}, "Br 4p": {"electrons_per_atom": 5.3, "centre_eV": -4.53, "lower_mark_eV": -6.0, "upper_mark_eV": -3.2}}, "shares_within_0.3_eV_of_the_valence_band_top_percent": {"Pu 5f": 75, "Sc 3d": 16, "Pu 6d": 5, "Br 4p": 3, "the rest": 1}, "shares_within_0.3_eV_of_the_conduction_band_bottom_percent": {"Pu 5f": 44, "Sc 3d": 44, "Br 4p": 6, "Pu 6d": 3, "the rest": 3}, "shares_of_the_highest_filled_state_percent": {"Sc 3d": 66, "Pu 6d": 14, "Pu 5f": 9, "Br 4p": 8, "the rest": 4}, "shares_of_the_lowest_empty_state_percent": {"Pu 5f": 57, "Sc 3d": 34, "Br 4p": 5, "Pu 6d": 2, "the rest": 2}, "other_spins_edge_below_the_valence_band_top_eV": 2.77, "other_spins_edge_above_the_conduction_band_bottom_eV": 0.39, "top_and_bottom_have_opposite_spins": false}, "ground_state": {"method": "r²SCAN+rVV10", "program": "our DFT code", "energy_above_hull_meV_per_atom": 29, "magnetic_order": "ferromagnetic", "kind_of_order_is_decided_in_this_method": false}, "notes_on_the_results": {"notes": ["Part of Sc 3d lies far down, among the s bands, which pull its lower mark down to −9.9 eV, and can pull its centre too, which comes out at −3.96 eV, so neither is given as a value.", "Part of Pu 6d lies far down, among the s bands, which pull its lower mark down to −16.6 eV, and can pull its centre too, which comes out at −6.66 eV, so neither is given as a value.", "Energies are from the valence-band top, and states are counted down to −12 eV, or −17 for Sc 3d, Pu 6d and Br 4p. A shell may have gaps between its marks, so its centre is a mean and needn't be a level. Weight in a distant band can pull a mark far out, and the centre too.", "The remaining notes are on the crystal's structure and ground state.", "The crystal's strongest bonds, judged by their lengths, formed layers before its relaxation, and now form a three-dimensional network.", "The ground state's moments on plutonium are the spins alone, without the orbital moments that spin–orbit coupling brings. The real moments on plutonium, and their order, may be quite different, or they may vanish.", "The magnetic order is undecided, since the lowest states are too close to rank with confidence."]}, "run_times": {"this_property": ["Our DFT code, r²SCAN+rVV10 single point with density of states (14 atoms, 96 k-points, 560-point k-mesh for the density of states, spin-polarised): 1.9 min on 16 vCPUs (Intel Xeon)."]}}